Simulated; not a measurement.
{"formula": "CaCoP", "space_group": "P2_13", "property": "Bader charges", "method": {"name": "r²SCAN, with Bader's analysis of the density", "program": "our DFT code", "known_error": "In our tests on over 100 crystals, our DFT code's and VASP's mean charges of an element differed by 0.01 e in the median, and by about 0.3 e at most, in perchlorates, where our DFT code's match a calculation with all the electrons."}, "notes": ["A Bader charge is not an oxidation state: in a salt it's usually smaller, and in an alloy it also counts how the atoms share the space.", "Our own script averages the atoms' charges, and gives any maximum of the density on a bond between two like atoms of a non-metal or metalloid to those atoms.", "Electrons between the atoms, as in an electride, count as an atom's unless the density has a maximum there.", "The remaining notes are on the crystal's structure and ground state.", "r²SCAN puts the magnetic metals Cr, Fe and Co too low in energy beside many of their compounds, so one that has been made can seem unstable, most of all where that element is among its competing phases."], "caution": "The crystal's structure or ground state is in some doubt; see the notes after the results.", "values": {"mean_charges_e": {"Ca": 1.37, "Co": -0.35, "P": -1.02}, "mean_basin_volumes_Å3": {"Ca": 13.6, "Co": 16.4, "P": 22.1}}, "structure": {"cell": {"a": 5.927}, "sites": [["Ca", "4a", 0.1226, 0.1226, 0.1226], ["Co", "4a", 0.4092, 0.4092, 0.4092], ["P", "4a", 0.8375, 0.8375, 0.8375]], "relaxed_in": "r²SCAN", "starting_structure": "a calculated one from the Open Quantum Materials Database"}, "ground_state": {"method": "r²SCAN", "program": "our DFT code", "energy_above_hull_meV_per_atom": 111, "magnetic_order": "none"}, "notes_on_the_results": {"notes": ["The remaining notes are on the crystal's structure and ground state.", "Another structure of this formula, one from Alexandria in space group P4/nmm, lies 23 meV per atom below the crystal."]}, "run_times": {"this_property": ["Our DFT code, r²SCAN single point with Bader charges (12 atoms, 432 k-points): 32 s on 4 vCPUs (AMD EPYC)."]}}